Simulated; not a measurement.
{"formula": "Tl3AsSe3", "space_group": "R3m", "property": "relaxed structure and ground state", "method": {"name": "rev-vdW-DF2", "program": "VASP 6.6.1", "in_general": "The crystal is relaxed with density functional theory in VASP, a plane-wave PAW code, using rev-vdW-DF2, a nonlocal van der Waals functional, with spin. DFT starts from a learned potential's guess (PET-MAD or PET-OMat) where that lies near the starting structure, and from the starting structure too where the guess goes far. A few collinear magnetic orders are tried wherever a moment survives, and the relaxation keeps the starting symmetry unless such an order lowers it. All this is at 0 K, for perfectly ordered crystals, without zero-point energy, spin–orbit coupling or a Hubbard U. VASP gives the energies, forces and stresses, and our own optimiser moves the atoms and the cell, with the stress corrected for the finite cutoff.", "caveats": ["Spin–orbit coupling, which is left out, may narrow or close this gap. In our tests on 202 insulators with thallium, pooled over methods from PBE and r²SCAN to hybrids and G₀W₀, it took 0.15 eV off the gap in the median, and up to 1.0."]}, "values": {"volume_Å3_per_atom": 29.27, "density_g_per_cm3": 7.5, "formation_energy_eV_per_atom": -0.301, "band_gap_eV": 0.53, "least_direct_gap_eV": 0.53, "magnetic_order": "none"}, "structure": {"cell": {"a": 9.971, "c": 7.139}, "sites": [["Tl", "9b", 0.1291, 0.8709, 0], ["As", "3a", 0, 0, 0.5942], ["Se", "9b", 0.1263, 0.8737, 0.444]], "relaxed_in": "rev-vdW-DF2", "starting_structure": "a calculated one from the Materials Project", "before_relaxation": {"space_group": "R3m", "cell": {"a": 10.11, "c": 7.133}, "sites": [["Tl", "9b", 0.1321, 0.8679, 0], ["As", "3a", 0, 0, 0.5914], ["Se", "9b", 0.1235, 0.8765, 0.4455]]}}, "notes_on_the_results": {"notes": ["Relaxed Tl₃AsSe₃: space group R3m, 7 atoms in the primitive cell, 29.27 Å³ per atom, 7.50 g/cm³", "Neighbours: Tl has 5 Se (1 at 3.17, 2 at 3.18 and 2 at 3.51 Å) [1 more Se at 3.97 Å]. As has 3 Se at 2.43 Å [AsSe₃ trigonal pyramid]. Se has 1 As at 2.43 Å and 5 Tl (1 at 3.17, 2 at 3.18 and 2 at 3.51 Å). The shortest Tl–As distance is 3.66 Å and Tl–Tl 3.86 Å.", "Formation energy: −0.301 eV per atom, from hcp Tl (space group P6_3/mmc), grey As (space group R-3m) and trigonal Se (space group P3_121).", "Magnetism: no moments survive from a start with parallel spins.", "Band gap (rev-vdW-DF2): 0.53 eV, direct, at the zone-boundary point k = (0, 1, 0.5). Spin–orbit coupling, which is left out, may narrow or close this gap. In our tests on 202 insulators with thallium, pooled over methods from PBE and r²SCAN to hybrids and G₀W₀, it took 0.15 eV off the gap in the median, and up to 1.0. Here k is in the reciprocal axes of the conventional cell."]}, "run_times": {"this_calculation": ["VASP, rev-vdW-DF2 single point (7 atoms, 3×3×3 k-mesh, spin-polarised, light settings): 32 s on 16 vCPUs (AMD EPYC).", "The learned potential PET-OMat, finite-difference Hessian to precondition DFT's relaxation, 2 runs (7 atoms): 11 s each on 4 vCPUs (AMD EPYC).", "VASP, rev-vdW-DF2 relaxation, 2 runs (7 atoms): 1.9 min (3×3×3 k-mesh, 5 steps) and 2.2 min (5×5×5 k-mesh, 4 steps) on 16 vCPUs (AMD EPYC).", "VASP, rev-vdW-DF2 single point with band energies (7 atoms, 5×5×5 k-mesh, bands at 140 k-points): 2.1 min on 16 vCPUs (Intel Xeon).", "Together these used 1.8 vCPU-hours."]}}